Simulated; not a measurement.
{"material": "amorphous SiO₂/largely crystalline HfO₂ with an oxide layer of 75% Ta and 25% Mg", "family": "dipole layers between amorphous silica and largely crystalline hafnia", "design": {"dopant": "Mg", "codopant": "Ta", "share": 75}, "added_cations_1e14_per_cm2": {"Mg": 1.81, "Ta": 5.44}, "method": "Learned potentials made this structure. NEP89 quenched the two films, and PET-MAD relaxed them, and then, with every mass set to 25 u, melted the middle of the stack at 5000 K, held it at 3200 K for 4.5 ps, cooled it to 1400 K in 9 ps and then to 100 K, and relaxed it. r²SCAN at 500 eV (PAW, Γ point, dipole correction) then relaxed it for up to 12 steps, towards 0.12 eV/Å. Atoms tagged 0 stayed where the potentials put them, and those tagged 2 moved as one body. The undoped stacks' and crystalline oxides' values were calculated beforehand in the DFT code, with the same PAW files. A threshold shift is the vacuum step of a blank, which is the same stack with a layer of HfO₂, less this stack's.", "check_against_measurements": "This method missed its check: for six elements, differences between mean shifts were 0.32 V off, where 0.25 was allowed and predicting no change gives 0.44. That supports a large change's direction, and not its size. The other quantities are unchecked.", "limits": "There is no silicon channel, gate metal or fixed charge, and the layer was put at the interface by hand. The potentials have no explicit long-range electrostatics. PET-MAD's energies favour large dipoles more than r²SCAN's do, so it probably exaggerates differences between layers. The slab's free faces can set its gap. The melt's height is fixed by an assumed volume for each oxide, which the added thickness mostly repeats.", "note": "This is one small glass. Its step scatters from glass to glass by 0.6 to 1.2 V, depending on the layer, so only the mean of many is a prediction. A state's shares are as the DFT code divides it among the atoms, and another division would give other shares.", "zero_of_the_shifts": "The blank only adds HfO₂ to HfO₂, which should shift nothing, yet its vacuum step lies 0.26 ± 0.05 V from that of the stack with no layer, for an unknown cause. So the zero of these shifts is unsure by about that much, and those from the blank were mostly more negative than the measured ones. This layer's mean shift is negative from the blank and positive from the stack with no layer, so the calculation doesn't show which way it moves a threshold.", "threshold_shift_of_all_cells_V": {"mean": -0.148, "standard_error": 0.067, "cells": 127, "mean_from_the_stack_with_no_layer": 0.116}, "r2SCAN": {"vacuum_step_hafnia_less_silica_eV": -1.62, "slab_gap_eV": 3.595, "highest_filled_state_shares": {"O": 0.96, "Si": 0.0, "Hf": 0.03, "Ta": 0.01, "Mg": 0.0}, "lowest_empty_state_shares": {"O": 0.36, "Si": 0.0, "Hf": 0.15, "Ta": 0.48, "Mg": 0.0}, "threshold_shift_V": 0.53, "largest_force_left_eV_per_angstrom": 0.074, "dopants": {"Mg": {"effective_coordination_number": 3.53, "oxygen_bond_angstrom": 1.991, "share_of_its_oxygens_on_Si": 0.5, "share_of_its_oxygens_on_Hf": 0.25}, "Ta": {"effective_coordination_number": 5.09, "oxygen_bond_angstrom": 1.944, "share_of_its_oxygens_on_Si": 0.19, "share_of_its_oxygens_on_Hf": 0.63}}, "Si_O_Si_bridges": 45, "oxygens_on_one_Si": 6, "O_O_bonds": 0}, "structure_from_the_learned_potentials": {"cell_angstrom": [10.5, 10.5, 30.0], "elements": "O O O Si O O Si Si O O O O O O Si O O Si Si O O O Si O O Si Si Si Si O O O Si Si O O O O O O O O O Si O Si O O O O O O Si Si Si O Si O Si O Si O O Si O Si Si O O O O O O O Hf Hf O O O Hf O O O Hf O Hf Hf O O O O Hf O Hf O O Hf O Hf O Hf O O Hf O Hf O O O O O O Hf O O O O Hf Hf Hf O O O O O Hf O Hf O O O Hf Hf Hf O O Hf O Hf O O O O O Ta O O O O O Mg O O Mg Ta Ta O O O O Ta O O Ta O Ta O O O", "tags": "0101010001001100011110011111000000101000011100110011001110000000111100112121111221111222211111112111122221221222211122112221111212112112212211211111111111111111111111111", "positions_angstrom": [[1.491, 1.993, 9.033], [2.314, 4.348, 10.324], [9.067, 2.102, 5.528], [4.842, 9.479, 13.018], [9.126, 8.83, 7.685], [2.469, 6.17, 12.41], [10.117, 4.784, 8.409], [3.852, 3.66, 6.696], [1.049, 8.034, 7.752], [5.29, 8.57, 10.136], [8.272, 7.332, 5.685], [5.706, 0.946, 8.254], [7.338, 2.156, 9.962], [0.293, 10.181, 9.084], [5.2, 6.271, 7.311], [8.322, 10.027, 5.49], [3.523, 3.583, 8.256], [0.614, 0.982, 9.926], [2.199, 4.658, 11.903], [0.66, 4.292, 12.318], [7.635, 7.659, 10.918], [2.605, 4.09, 5.784], [10.39, 8.672, 8.688], [1.459, 0.499, 11.268], [9.486, 6.302, 12.091], [8.449, 2.228, 11.149], [6.674, 8.934, 10.814], [9.804, 4.802, 11.578], [1.323, 4.971, 6.159], [8.034, 4.657, 5.881], [4.728, 7.453, 6.305], [4.507, 6.543, 8.758], [7.152, 0.854, 9.006], [3.943, 8.838, 6.601], [2.841, 7.862, 10.479], [4.949, 4.838, 6.607], [10.073, 4.821, 9.982], [9.481, 3.463, 7.705], [6.614, 1.457, 5.809], [8.233, 0.871, 7.786], [0.058, 4.29, 5.419], [7.385, 10.048, 9.897], [2.536, 1.569, 13.313], [4.025, 7.947, 9.396], [1.112, 4.947, 7.787], [1.286, 8.006, 6.139], [9.852, 1.788, 10.467], [3.477, 2.036, 10.626], [4.82, 10.1, 6.174], [6.773, 6.34, 7.572], [8.612, 3.721, 11.784], [10.118, 7.858, 10.051], [9.26, 3.594, 6.088], [5.319, 1.043, 6.664], [2.722, 2.991, 9.524], [4.174, 7.947, 12.919], [2.925, 1.095, 11.848], [9.29, 6.03, 7.77], [9.034, 8.709, 6.06], [0.013, 8.662, 5.411], [8.076, 6.075, 6.688], [2.578, 8.879, 5.751], [1.52, 6.485, 5.662], [8.101, 0.973, 6.164], [6.336, 9.492, 12.316], [2.718, 7.735, 12.086], [9.19, 7.758, 11.406], [1.684, 8.57, 12.887], [3.565, 8.89, 8.18], [4.25, 2.17, 6.268], [3.968, 10.371, 11.991], [8.097, 1.159, 12.264], [6.898, 5.29, 23.882], [7.382, 3.783, 20.648], [4.186, 5.528, 23.982], [4.081, 9.674, 19.911], [10.404, 5.182, 17.556], [10.301, 1.829, 18.424], [1.739, 6.608, 18.439], [4.302, 1.625, 24.022], [8.21, 0.176, 24.024], [4.968, 9.887, 14.544], [6.868, 4.124, 16.206], [9.612, 8.83, 20.204], [4.818, 2.78, 17.685], [6.967, 7.218, 23.196], [1.403, 3.484, 22.413], [5.264, 7.24, 24.415], [10.483, 3.408, 24.002], [5.112, 8.886, 18.104], [3.34, 9.524, 21.841], [0.411, 7.213, 16.991], [2.684, 9.317, 18.289], [1.207, 0.069, 18.613], [8.235, 1.339, 21.636], [10.153, 6.805, 20.037], [9.56, 8.998, 23.818], [4.388, 5.614, 18.235], [4.212, 5.814, 20.276], [10.49, 8.899, 18.113], [8.709, 2.198, 19.762], [8.026, 7.976, 24.589], [8.313, 6.1, 22.051], [9.176, 5.027, 23.576], [5.693, 1.874, 22.589], [3.264, 2.684, 18.959], [2.716, 2.034, 22.94], [4.896, 5.315, 22.168], [2.922, 0.918, 19.861], [2.331, 4.94, 23.419], [2.98, 10.417, 24.182], [8.485, 8.931, 22.107], [6.388, 3.796, 22.434], [3.94, 7.688, 19.883], [2.148, 6.167, 20.916], [1.966, 3.723, 20.47], [10.259, 6.687, 24.062], [4.175, 8.854, 23.652], [7.018, 9.512, 18.699], [6.31, 2.108, 16.219], [4.633, 3.575, 24.497], [5.494, 10.435, 24.142], [8.021, 3.215, 23.48], [7.362, 2.509, 18.346], [9.727, 4.164, 19.774], [8.245, 5.837, 20.074], [4.672, 3.686, 20.073], [9.387, 1.719, 23.359], [9.485, 3.298, 16.149], [0.208, 0.27, 23.969], [7.428, 8.3, 17.122], [6.076, 4.172, 18.592], [6.83, 0.035, 22.516], [3.609, 7.475, 17.669], [8.666, 10.497, 19.42], [2.879, 7.268, 23.878], [1.689, 0.138, 22.448], [7.873, 7.926, 19.694], [1.295, 6.745, 22.67], [5.8, 8.689, 22.249], [0.334, 1.789, 21.884], [0.101, 5.071, 22.045], [0.837, 8.714, 22.785], [5.93, 10.384, 20.263], [0.686, 3.039, 17.066], [9.993, 0.172, 14.338], [9.34, 9.076, 12.326], [6.373, 0.191, 16.977], [6.206, 5.881, 20.016], [3.334, 3.834, 12.657], [3.445, 6.782, 14.65], [2.108, 7.454, 16.063], [4.77, 2.316, 15.006], [0.554, 10.018, 12.871], [6.105, 8.965, 15.983], [3.224, 3.187, 14.463], [1.91, 4.045, 18.158], [3.485, 4.901, 15.045], [7.814, 5.376, 18.13], [4.808, 7.517, 15.938], [8.618, 4.944, 16.47], [9.348, 6.491, 15.732], [1.549, 3.018, 15.426], [0.908, 5.227, 19.601], [0.752, 10.037, 20.524], [8.287, 0.005, 13.785], [7.463, 8.999, 14.66], [2.042, 1.6, 17.494], [7.521, 1.328, 14.859]]}, "structure_after_r2SCAN": {"cell_angstrom": [10.5, 10.5, 30.0], "elements": "O O O Si O O Si Si O O O O O O Si O O Si Si O O O Si O O Si Si Si Si O O O Si Si O O O O O O O O O Si O Si O O O O O O Si Si Si O Si O Si O Si O O Si O Si Si O O O O O O O Hf Hf O O O Hf O O O Hf O Hf Hf O O O O Hf O Hf O O Hf O Hf O Hf O O Hf O Hf O O O O O O Hf O O O O Hf Hf Hf O O O O O Hf O Hf O O O Hf Hf Hf O O Hf O Hf O O O O O Ta O O O O O Mg O O Mg Ta Ta O O O O Ta O O Ta O Ta O O O", "tags": "0101010001001100011110011111000000101000011100110011001110000000111100112121111221111222211111112111122221221222211122112221111212112112212211211111111111111111111111111", "positions_angstrom": [[1.491, 1.993, 9.033], [2.361, 4.307, 10.375], [9.067, 2.102, 5.528], [4.898, 9.394, 13.033], [9.126, 8.83, 7.685], [2.558, 6.078, 12.487], [10.117, 4.784, 8.409], [3.852, 3.66, 6.696], [1.049, 8.034, 7.752], [5.27, 8.571, 10.148], [8.272, 7.332, 5.685], [5.706, 0.946, 8.254], [7.373, 2.109, 10.015], [0.277, 10.187, 9.052], [5.2, 6.271, 7.311], [8.322, 10.027, 5.49], [3.523, 3.583, 8.256], [0.64, 0.951, 9.925], [2.234, 4.572, 11.963], [0.675, 4.268, 12.343], [7.644, 7.624, 10.856], [2.605, 4.09, 5.784], [10.39, 8.672, 8.688], [1.527, 0.379, 11.198], [9.49, 6.257, 12.044], [8.477, 2.153, 11.218], [6.683, 8.904, 10.781], [9.822, 4.747, 11.577], [1.323, 4.971, 6.159], [8.034, 4.657, 5.881], [4.728, 7.453, 6.305], [4.507, 6.543, 8.758], [7.152, 0.854, 9.006], [3.943, 8.838, 6.601], [2.842, 7.782, 10.49], [4.949, 4.838, 6.607], [10.09, 4.761, 9.984], [9.481, 3.463, 7.705], [6.614, 1.457, 5.809], [8.233, 0.871, 7.786], [0.058, 4.29, 5.419], [7.382, 10.023, 9.868], [2.416, 1.433, 13.284], [4.013, 7.937, 9.398], [1.112, 4.947, 7.787], [1.286, 8.006, 6.139], [9.895, 1.72, 10.558], [3.494, 1.98, 10.616], [4.82, 10.1, 6.174], [6.773, 6.34, 7.572], [8.644, 3.661, 11.822], [10.143, 7.824, 10.028], [9.26, 3.594, 6.088], [5.319, 1.043, 6.664], [2.74, 2.968, 9.53], [4.245, 7.878, 12.855], [2.944, 1.021, 11.828], [9.29, 6.03, 7.77], [9.034, 8.709, 6.06], [0.013, 8.662, 5.411], [8.076, 6.075, 6.688], [2.578, 8.879, 5.751], [1.52, 6.485, 5.662], [8.101, 0.973, 6.164], [6.397, 9.437, 12.311], [2.772, 7.648, 12.104], [9.196, 7.702, 11.355], [1.73, 8.489, 12.894], [3.565, 8.89, 8.18], [4.25, 2.17, 6.268], [4.049, 10.369, 12.059], [8.122, 1.101, 12.354], [6.925, 4.631, 24.044], [7.372, 3.131, 20.79], [4.212, 4.868, 24.144], [4.134, 9.06, 20.081], [10.426, 4.496, 17.716], [10.347, 1.251, 18.625], [1.767, 5.985, 18.568], [4.329, 0.965, 24.183], [8.236, -0.484, 24.186], [5.04, 9.675, 14.585], [6.869, 3.526, 16.386], [9.646, 8.227, 20.355], [4.816, 2.196, 17.84], [6.994, 6.558, 23.358], [1.43, 2.824, 22.575], [5.291, 6.581, 24.577], [10.51, 2.748, 24.163], [5.188, 8.204, 18.424], [3.387, 8.904, 22.01], [0.437, 6.598, 17.175], [2.757, 8.753, 18.394], [1.256, -0.536, 18.755], [8.261, 0.689, 21.802], [10.215, 6.195, 20.216], [9.587, 8.338, 23.979], [4.489, 5.099, 18.378], [4.297, 5.26, 20.42], [10.537, 8.289, 18.278], [8.714, 1.549, 19.908], [8.053, 7.316, 24.75], [8.34, 5.441, 22.213], [9.203, 4.368, 23.738], [5.72, 1.215, 22.75], [3.263, 2.074, 19.126], [2.743, 1.375, 23.102], [4.923, 4.655, 22.329], [2.964, 0.297, 19.993], [2.358, 4.281, 23.581], [3.007, 9.757, 24.343], [8.512, 8.272, 22.269], [6.414, 3.137, 22.596], [3.816, 7.092, 20.065], [2.19, 5.443, 21.084], [1.917, 3.002, 20.613], [10.286, 6.028, 24.224], [4.202, 8.195, 23.813], [7.04, 8.889, 18.798], [6.168, 1.597, 16.301], [4.66, 2.915, 24.658], [5.52, 9.776, 24.304], [8.048, 2.555, 23.642], [7.379, 1.886, 18.498], [9.746, 3.565, 19.955], [8.308, 5.221, 20.238], [4.644, 3.122, 20.203], [9.414, 1.06, 23.52], [9.508, 2.656, 16.296], [0.235, -0.39, 24.131], [7.45, 7.848, 17.096], [6.114, 3.544, 18.774], [6.856, -0.625, 22.678], [3.646, 6.928, 17.804], [8.695, 9.888, 19.555], [2.906, 6.608, 24.039], [1.716, -0.521, 22.61], [7.95, 7.31, 19.739], [1.322, 6.086, 22.832], [5.827, 8.029, 22.41], [0.363, 1.122, 22.058], [0.124, 4.41, 22.219], [0.864, 8.055, 22.946], [5.999, 9.757, 20.441], [0.704, 2.462, 17.23], [9.962, -0.009, 14.351], [9.37, 9.009, 12.281], [6.259, -0.346, 17.078], [6.272, 5.302, 20.227], [3.302, 3.681, 12.729], [3.368, 6.536, 14.71], [2.069, 6.972, 16.208], [4.69, 2.038, 15.054], [0.634, 9.982, 12.904], [6.194, 8.578, 15.928], [3.17, 2.946, 14.527], [1.957, 3.46, 18.328], [3.423, 4.651, 15.123], [7.842, 4.731, 18.315], [4.76, 7.253, 15.986], [8.646, 4.301, 16.652], [9.357, 5.855, 15.918], [1.602, 2.648, 15.601], [0.948, 4.577, 19.772], [0.808, 9.4, 20.663], [8.286, -0.24, 13.746], [7.506, 8.645, 14.575], [2.05, 1.015, 17.607], [7.416, 0.901, 14.937]]}, "run_times": ["melt and quench of 2 cells with the learned potential PET-MAD, 64 runs (169 atoms): 2,224 to 4,476 s each on 4 vCPUs (AMD EPYC, Intel Xeon).", "r²SCAN relaxation, 128 runs (169 atoms): 119 to 1,225 s each on 16 vCPUs (AMD EPYC, Intel Xeon).", "HSE06 single point, 4 runs (169 atoms): 440 to 830 s each on 16 vCPUs (AMD EPYC, Intel Xeon)."]}